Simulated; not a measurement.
{"formula": "Cd3BeS4", "space_group": "I-42m", "property": "point defect", "of": {"defect": "interstitial Be"}, "method": {"name": "r²SCAN supercell at one k-point, searched from several starting structures in PBEsol, corrected for its size, and set against HSE06's band edges", "program": "VASP 6.6.1, with our DFT code for the band edges and the permittivity, and pydefect 0.10.1 for the correction"}, "notes": ["Charges from +2 to 0 were calculated, in a supercell of 48 atoms whose images lie 10.5 Å apart. There, at one mean-value k-point, away from Γ, VASP relaxed seven defect structures with PBEsol, and then, with r²SCAN, the best at each charge that the defect held. A relaxation stops, often at its first step in the second functional, once it is predicted to gain under 4 meV more in the first or 8 meV in the second, and that gain is counted. One that runs out of steps may have up to 50 meV left. The size correction (after Kumagai and Oba) uses a static permittivity of 8.9 to 9.2 by axis.", "Only its likeliest places were calculated, so a lower one may have been missed. Only the nearest neighbours are listed, so longer bonds may be left out. HSE06 often makes so wide a gap too narrow, by a few tenths of an eV or, in the widest, by over 2 eV, so levels may lie further from one edge or both than is given, and one just inside the true gap may be missed. The edges' error also passes into the formation energies of charged states, and of those with a shallow or localised carrier.", "The remaining notes are on the crystal's structure and ground state.", "The gap in r²SCAN is typically 20 to 30% too narrow, by our tests."], "caution": "Some of these results are doubtful; see the notes after them.", "values": {"host_band_gap_eV": 2.71, "stable_charges": [2, 1, 0], "further_charges_may_be_stable": true, "transition_levels": [{"charges": "+2/+1", "above_valence_band_eV": 2.56, "below_conduction_band_eV": 0.14, "kind": "shallow donor"}, {"charges": "+1/0", "above_valence_band_eV": 2.67, "below_conduction_band_eV": 0.04, "kind": "shallow donor"}], "formation_energy_with_fermi_level_at_valence_band_top_eV": {"+2": -1.75, "+1": 0.82, "0": 3.49}, "formation_energy_with_fermi_level_in_mid_gap_eV": 0.96, "growth_for_these_energies": {"favours_the_defect": "most", "chemical_potentials_from_elements_at_0_K_eV": {"Be": -0.82}, "in_equilibrium_with": ["the phases into which the crystal would decompose, in its place", "elemental Cd", "solid BeS from the Materials Project", "solid CdS from the Materials Project"]}, "opposite_growth": {"chemical_potentials_from_elements_at_0_K_eV": {"Be": -2.44}, "in_equilibrium_with": ["the phases into which the crystal would decompose, in its place", "elemental S", "solid BeS from the Materials Project"], "adds_to_formation_energy_eV": 1.62}}, "structure": {"cell": {"a": 5.634, "c": 11.119}, "sites": [["Cd", "2a", 0, 0, 0], ["Cd", "4d", 0, 0.5, 0.25], ["Be", "2b", 0, 0, 0.5], ["S", "8i", 0.2186, 0.2186, 0.3887]], "relaxed_in": "r²SCAN", "starting_structure": "a calculated one from the Alexandria database"}, "ground_state": {"method": "r²SCAN", "program": "our DFT code", "energy_above_hull_meV_per_atom": 32, "magnetic_order": "none"}, "notes_on_the_results": {"notes": ["Aligned by the mean electrostatic potential, HSE06's valence-band top lies 0.39 eV below r²SCAN's, and its conduction-band bottom 0.16 eV above r²SCAN's, whose gap is 2.15 eV with the supercell's settings. Unless it is said below, a deep level stays put while those edges move, so its depth changes by that edge's shift.", "The level (+2/+1) is shallow: no deeper state of its electron was found by a search that began in PBEsol, and a hydrogen-like model with a calculated band mass of 0.21 free-electron masses binds it by roughly 0.14 eV. The level (+1/0) is shallow: no deeper state of its electron was found by a search that began in PBEsol, and a hydrogen-like model with a calculated band mass of 0.21 free-electron masses binds it by roughly 0.035 eV.", "At a charge of +2, it has 4 S at 2.17 Å.", "At a charge of 0 it or the atoms near it can rearrange, but the best such structure that was found misses being stable by 0.15 eV where it comes nearest: it has 2 S at 2.04 to 2.09 Å.", "These energies put the crystal 32 meV per atom above its competing phases of other formulas, so it is taken as level with them, which narrows the chemical potentials' range or fixes them. From its element at 0 K, whatever else that would form, it costs 0.82 eV less.", "No run was made at a negative charge, since the search stops where PBEsol shows no level of the defect's own for more electrons, so such a state isn't ruled out.", "With the Fermi level less than 0.87 eV above the valence-band top its energy is below zero, so it would form until it had pushed the Fermi level back."], "on_the_method": {"known_error": "This sort of defect wasn't checked systematically, but donors' levels deeper than 0.1 eV were 0.4 eV from measured ones on average, and anion vacancies' 0.6 eV; formation energies were 0.5 eV off for Schottky and Frenkel pairs, nearly all in halides, and a like calculation of neutral oxygen vacancies was 0.8 eV off."}}, "run_times": {"this_property": ["Our DFT code, r²SCAN single point (8 atoms, 75 k-points): 5 s on 4 vCPUs (AMD EPYC 9R45).", "Our DFT code, HSE06 single point with band energies (8 atoms, 75 k-points, bands at 2 k-points): 43 s on 16 vCPUs (Intel Xeon).", "Our DFT code, r²SCAN single point with band energies (8 atoms, 5×5×5 k-mesh, bands at 4 k-points): 8 s on 4 vCPUs (Intel Xeon Platinum 8175M).", "Our DFT code, r²SCAN DFPT Γ-point phonons, permittivity and Born charges with their ground state (8 atoms, 5×5×5 k-mesh, further k-points of its own for the field's response): 28 s on 16 vCPUs (AMD EPYC).", "pydefect, finite-size charge corrections, 10 runs: 2 to 5 s each on 4 vCPUs (AMD EPYC), summing to 30 s.", "Its runs, timed or not, include those on the perfect crystal, and any on an element, but not those behind its hull of competing phases."]}}